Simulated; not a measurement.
{"formula": "SrTeO3", "space_group": "C2", "property": "band gap", "method": {"name": "HSE06, without phonons or spin–orbit coupling, but for the values that name the coupling", "program": "dft"}, "notes": ["HSE06's band edges were sought on its k-mesh, at points where the ground state's bands lie at or near their edges, and where its own levels pointed to a narrower gap. So a place that symmetry doesn't fix is usually taken from those bands, and is only rough.", "The change that spin–orbit coupling makes to the gap is from HSE06 made self-consistent with it.", "Coordinates of k are in the reciprocal axes of the conventional cell."], "values": {"band_gap_eV": 4.71, "gap_type": "indirect, but nearly direct", "valence_top_at": "zone-boundary point k = (1, 0, 0)", "conduction_bottom_at": "near k = (0.94, 0.48, −0.5)", "least_direct_gap_eV": 4.74, "least_direct_gap_at": "zone-boundary point k = (0.5, 0.5, −0.5)", "band_gap_with_spin_orbit_eV": 4.7, "least_direct_gap_with_spin_orbit_eV": 4.73}, "structure": {"cell": {"a": 28.214, "b": 5.913, "c": 15.324, "beta": 122.09}, "sites": [["Sr", "2a", 0, 0, 0], ["Sr", "2b", 0, 0.492, 0.5], ["Sr", "4c", 0.1226, 0.0126, 0.6065], ["Sr", "4c", 0.1228, 0.5391, 0.4173], ["Sr", "4c", 0.1271, 0.5301, 0.1572], ["Sr", "4c", 0.2443, 0.0558, 0.2805], ["Sr", "4c", 0.2471, 0.5633, 0.1112], ["Te", "4c", 0.0069, 0.0302, 0.3494], ["Te", "4c", 0.0213, 0.5261, 0.8523], ["Te", "4c", 0.1133, 0.0392, 0.2774], ["Te", "4c", 0.1471, 0.5558, 0.7811], ["Te", "4c", 0.1495, 0.0145, 0.0017], ["Te", "4c", 0.2372, 0.0477, 0.5814], ["O", "4c", 0.019, 0.2294, 0.8868], ["O", "4c", 0.0436, 0.1341, 0.6178], ["O", "4c", 0.0468, 0.7901, 0.4394], ["O", "4c", 0.0505, 0.6688, 0.9791], ["O", "4c", 0.0549, 0.6067, 0.2144], ["O", "4c", 0.0609, 0.253, 0.427], ["O", "4c", 0.0858, 0.6355, 0.655], ["O", "4c", 0.0965, 0.0951, 0.1447], ["O", "4c", 0.1621, 0.2846, 0.3376], ["O", "4c", 0.1679, 0.816, 0.3156], ["O", "4c", 0.1705, 0.2941, 0.0678], ["O", "4c", 0.176, 0.3029, 0.7522], ["O", "4c", 0.1794, 0.8308, 0.1185], ["O", "4c", 0.1831, 0.8186, 0.5459], ["O", "4c", 0.1925, 0.2948, 0.5705], ["O", "4c", 0.1938, 0.7621, 0.7707], ["O", "4c", 0.2094, 0.9533, 0.985], ["O", "4c", 0.233, 0.4973, 0.2783]], "relaxed_in": "r²SCAN", "starting_structure": "a measured one from the Crystallography Open Database"}, "ground_state": {"method": "r²SCAN", "program": "dft", "energy_above_hull_meV_per_atom": 0, "band_gap_eV": 3.87, "band_gap_with_spin_orbit_eV": 3.86, "magnetic_order": "none"}, "notes_on_the_results": {"on_the_method": {"known_error": "In our tests on crystals other than halides to which it gave 4 to 6 eV, HSE06 missed 14 measured band gaps by 0.4 eV on average, nearly always too narrow, and 28 edges of absorption by as much, either way."}}, "run_times": {"this_property": ["HSE06 single point with band energies (60 atoms, 9 k-points, bands at 3 k-points): 14 min on 32 vCPUs (AMD EPYC).", "HSE06+SOC single point with band energies (60 atoms, 9 k-points, bands at 3 k-points): 8.2 h on 8 vCPUs (AMD EPYC).", "Together these used 73 vCPU-hours."]}}